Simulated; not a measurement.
{"formula": "AgMnPtO6", "space_group": "C2/c", "property": "relaxed structure and formation energy", "method": {"name": "r²SCAN", "program": "our DFT code", "known_error": "On oxides and halides in our tests, it missed measured formation enthalpies by 0.07 eV per atom and volumes by 1% on average. Its competing phases and elements may have used any of our builds. Put on one zero, their energies agreed within 0.13 meV per atom in nine of ten, but about one magnetic run in fifty ended in another state."}, "notes": ["A learned potential took the relaxation's first steps, and DFT finished it. No distortion of lower symmetry was looked for, except any that an order of spins or orbitals brings, so the crystal may be unstable against one.", "The hull is built from a list of measured and predicted phases of these elements, in the same method. Most of those were relaxed by a learned potential and then loosely by DFT, which in a few left the potential's cell as it was.", "In our tests the cohesive energies of 22 transition metals missed by 0.4 eV per atom on average, and a compound carries its elements' errors in proportion.", "The states at the Fermi level are averaged over about 0.1 eV.", "A label such as O1 counts that element's sites, in the structure's order.", "Our list of phases has no other structure of this formula, so none was compared.", "Without a U, r²SCAN can turn an insulating oxide or halide with moments into a metal.", "r²SCAN can give a metal moments that are too large, or that the real one lacks, and can choose the wrong order."], "caution": "Some of these results are doubtful; see the notes after them.", "values": {"formation_energy_eV_per_atom": -0.805, "energy_above_hull_meV_per_atom": 125, "cohesive_energy_eV_per_atom": 4.01, "band_gap_eV": 0.0, "states_at_fermi_level_per_eV_per_atom": 0.53, "unenhanced_sommerfeld_coefficient_mJ_per_K2_per_mol_of_atoms": 1.25, "density_g_per_cm3": 7.55, "volume_Å3_per_atom": 11.1, "magnetic_order": "antiferromagnetic", "kind_of_order_is_decided_in_this_method": false, "net_moment_μB_per_formula_unit": 0.0, "formation_energy_with_spin_orbit_eV_per_atom": -0.821, "band_gap_with_spin_orbit_eV": 0.0, "states_at_fermi_level_with_spin_orbit_per_eV_per_atom": 0.53, "dimensions_of_bonding": 3, "is_polar": false, "nearest_neighbours_Å": {"Mn–O": 1.83, "Pt–O": 1.94, "Ag–O": 2.1}, "neighbours": {"Ag": "6 O (2 at 2.10, 2 at 2.11 and 2 at 2.45 Å) [AgO₆ octahedron, uneven bonds, angles 84 to 96°]", "Mn": "6 O (2 at 1.83, 2 at 1.89 and 2 at 1.91 Å) [MnO₆ octahedron, angles 82 to 95°]", "Pt": "6 O (2 at 1.94, 2 at 1.96 and 2 at 1.98 Å) [PtO₆ octahedron, angles 79 to 97°]", "O1": "1 Mn at 1.83 Å, 1 Pt at 1.94 Å (Mn–O–Pt 98°) and 1 Ag at 2.45 Å", "O2": "1 Mn at 1.91 Å, 1 Pt at 1.96 Å and 1 Ag at 2.11 Å", "O3": "1 Mn at 1.89 Å, 1 Pt at 1.98 Å and 1 Ag at 2.10 Å"}, "shortest_distances_of_other_pairs_Å": {"Mn–Pt": 2.85, "Ag–Mn": 3.54, "Ag–Pt": 3.56}, "lowest_mixture_of_other_formulas": [{"formula": "AgPtO3", "space_group": "Cmmm", "share_of_atoms": 0.556, "formation_energy_eV_per_atom": -0.463, "structure_is_from": "our own calculations"}, {"formula": "MnO2", "space_group": "P4_2/mnm", "share_of_atoms": 0.333, "formation_energy_eV_per_atom": -2.008, "structure_is_from": "the Materials Project"}, {"formula": "O2", "space_group": "C2/m", "share_of_atoms": 0.111, "formation_energy_eV_per_atom": -0.028, "structure_is_from": "the Materials Project"}], "energy_above_that_mixture_meV_per_atom": 125}, "structure": {"cell": {"a": 5.141, "b": 8.581, "c": 9.105, "beta": 95.93}, "sites": [["Ag", "4a", 0, 0, 0], ["Mn", "4e", 0, 0.336, 0.25], ["Pt", "4e", 0, 0.668, 0.25], ["O", "8f", 0.1135, 0.4941, 0.137], ["O", "8f", 0.1596, 0.1848, 0.1333], ["O", "8f", 0.1768, 0.179, 0.6322]], "relaxed_in": "r²SCAN", "before_relaxation": {"source": "a calculated one from the Alexandria database", "space_group": "P-31c", "cell": {"a": 5.139, "c": 9.227}, "sites": [["Ag", "2b", 0, 0, 0], ["Mn", "2c", "1/3", "2/3", 0.25], ["Pt", "2d", "2/3", "1/3", 0.25], ["O", "12i", 0.0073, 0.3713, 0.1336]]}}, "notes_on_the_results": {"notes": ["The values with spin–orbit coupling rest on a further run, with no atom moved and the spins started along c. All the others leave it out. In our tests on six compounds, our DFT code and VASP differed by 0.01 eV per atom on average in the coupling's effect on the formation energy. The coupling's change in the states at the Fermi level is only rough, above all near a band's edge, since its tetrahedra aren't corrected for the bands' curvature.", "The crystal's relaxation began in space group P-31c with 18 atoms in the primitive cell, and didn't keep that symmetry.", "Through its 6 O, Ag shares corners with 6 Mn and 6 Pt. Through its 6 O, Mn shares edges with 3 Pt, and corners with 6 Ag. Through its 6 O, Pt shares edges with 3 Mn, and corners with 6 Ag.", "The formation energy is relative to fcc Ag, antiferromagnetic δ-Mn (lower in r²SCAN than its usual form), fcc Pt and O₂ molecules.", "The magnetic order is undecided, since the lowest states are too close to rank with confidence.", "Against the structure on which the magnetic orders were first compared, the lowest one's relaxation strains the crystal by up to 6.4% and shifts atoms by up to 0.10 Å."]}, "run_times": {"relaxation_and_ground_state": ["The learned potential PET-OMat, first guess at the structure, which DFT may not use (18 atoms): 9 s on 4 vCPUs (AMD EPYC).", "Our DFT code, r²SCAN single point (18 atoms, 48 k-points, spin-polarised): 2.2 min on 4 vCPUs (AMD EPYC).", "Our DFT code, r²SCAN relaxation, 4 runs (spin-polarised): from 21 s (18 atoms, 256 k-points, 7 steps) to 96 s (36 atoms, 90 k-points, 11 steps) on 16 vCPUs, summing to 3.0 min.", "Our DFT code, r²SCAN single point, 18 runs (18 atoms, light settings): from 13 s (144 k-points) to 35 s (144 k-points, spin-polarised) on 4 vCPUs, summing to 6.8 min.", "Our DFT code, r²SCAN single point, 18 runs (spin-polarised): from 8 s (18 atoms, 144 k-points, light settings) to 59 s (36 atoms, 300 k-points) on 16 vCPUs, summing to 7.0 min.", "Our DFT code, r²SCAN single point, 5 runs (36 atoms, spin-polarised): from 1.9 min to 19 min (both of those: 300 k-points) on 16 vCPUs (Intel Xeon), summing to 37 min.", "Our DFT code, r²SCAN relaxation (36 atoms, 96 k-points, spin-polarised, 6 steps): 3.0 min on 16 vCPUs (Intel Xeon).", "Our DFT code, r²SCAN single point with band energies (36 atoms, 300 k-points, bands at 201 k-points, spin-polarised): 2.1 min on 16 vCPUs (AMD EPYC).", "Our DFT code, r²SCAN single point with density of states (36 atoms, 54 k-points, 432-point k-mesh for the density of states, spin-polarised): 56 s on 16 vCPUs (AMD EPYC).", "Our DFT code, r²SCAN+SOC single point with density of states (36 atoms, 54 k-points, 432-point k-mesh for the density of states): 3.6 min on 16 vCPUs (AMD EPYC).", "Together these used 16 vCPU-hours."]}}